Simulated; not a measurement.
{"formula": "MoS2", "space_group": "R3m", "property": "a dopant's or impurity's charge states, levels and formation energy", "of": {"defect": "Pd on Mo's site"}, "series": ["Guests on Mo's site in MoS2 (R3m)", "Pd on Mo's site in different crystals"], "results": {"r²SCAN+rVV10": {"method": {"name": "r²SCAN+rVV10 supercell at one k-point, searched from several starting structures in PBEsol, corrected for its size, and set against HSE06's band edges, with the energies of the states that are stable or nearly so from a larger supercell of 96 atoms at four k-points", "program": "VASP 6.6.1 for the supercells and the alignment of the band edges, and our DFT code for the host's permittivities, gap in HSE06 and competing phases, with our own scripts for the search, the relaxations and the size correction", "known_error": "As it's run here, against 33 measured levels of 4d and 5d metals on a site (21 in Si or Ge), this method was 0.18 eV off on average, or 14% of the gap (35% at worst), and mostly too high, where guessing mid-gap is 26% off. Any that it didn't find in the gap (5) count as at its edge. That passed our mark. The tests of the method as it's run here weren't blind: the calculation, and our rules for which values count, were refined after results on those cases had been seen, though nothing was fitted to them. Formation energies were checked only for 8 interstitial 3d metals in Si, and were 0.43 eV (16%) from measured ones on average, and mostly too low.", "formation_energies": "They are VASP's, all lowered by 0.02 eV, which is our DFT code's difference from it on single points at a charge of −1, each with its own elements. That is because VASP's PAW files here are lighter."}, "values": {"host_band_gap_in_HSE06_eV": 1.43, "stable_charges": [1, 0, -1, -2], "transition_levels": [{"charges": "+1/0", "above_valence_band_eV": 0.17, "below_conduction_band_eV": 1.26}, {"charges": "0/-1", "above_valence_band_eV": 0.61, "below_conduction_band_eV": 0.82}, {"charges": "-1/-2", "above_valence_band_eV": 1.17, "below_conduction_band_eV": 0.25}], "formation_energy_with_fermi_level_at_valence_band_top_eV": {"+2": 3.38, "+1": 3.07, "0": 3.24, "-1": 3.85, "-2": 5.02, "-3": 6.62, "-4": 8.69}, "formation_energy_with_fermi_level_in_mid_gap_eV": 3.13, "growth_for_these_energies": {"favours_the_defect": "most", "chemical_potentials_from_elements_at_0_K_eV": {"Pd": -0.85, "Mo": -2.79}, "in_equilibrium_with": ["solid PdS₂ from the Materials Project"]}, "unpaired_electrons": {"+1": null, "0": null, "-1": 1, "-2": null}, "capture_of_a_carrier": {"check_of_the_relaxation_energy": {"method": "r²SCAN+rVV10 in VASP, on its own structures, corrected for each cell's size", "in_the_first_supercell_at_one_k_point_eV": 0.03, "in_96_atoms_with_four_k_points_eV": 0.04}, "charge_before": 0, "captures": "electron", "zero_phonon_line_eV": 0.82, "relaxation_energy_eV": 0.03, "mean_phonon_energy_meV": null, "huang_rhys_factor": null, "classical_barrier_to_nonradiative_capture_eV": null, "emission_peak_if_radiative_eV": 0.79, "emission_width_at_300_K_eV": 0.09}}, "bader_charges": {"method": "Bader's partition of r²SCAN+rVV10's density in our DFT code, on VASP's structures and spins, in units of e. They are usually much smaller than formal charges.", "by_the_cell's_charge": {"+1": {"guest": 0.36, "atom_that_it_replaces": 1.33, "nearest_neighbours": [{"element": "S", "count": 5, "mean_charge": -0.51, "in_the_perfect_crystal": -0.66}]}, "0": {"guest": 0.36, "atom_that_it_replaces": 1.33, "nearest_neighbours": [{"element": "Mo", "count": 2, "mean_charge": 1.38, "in_the_perfect_crystal": 1.33}, {"element": "S", "count": 4, "mean_charge": -0.52, "in_the_perfect_crystal": -0.66}]}, "−1": {"guest": 0.36, "atom_that_it_replaces": 1.33, "nearest_neighbours": [{"element": "Mo", "count": 2, "mean_charge": 1.36, "in_the_perfect_crystal": 1.33}, {"element": "S", "count": 5, "mean_charge": -0.56, "in_the_perfect_crystal": -0.66}]}, "−2": {"guest": 0.35, "atom_that_it_replaces": 1.33, "nearest_neighbours": [{"element": "Mo", "count": 2, "mean_charge": 1.35, "in_the_perfect_crystal": 1.33}, {"element": "S", "count": 4, "mean_charge": -0.56, "in_the_perfect_crystal": -0.66}]}}}, "second_code": {"method": "Our DFT code repeated the stable states in r²SCAN+rVV10 as single points on VASP's structures and spins, with its own PAW files and its own energies of the elements. It then searched each for a lower electronic state, with the spin free and the atoms held. The structures, the band edges, any change in a larger supercell and any hydrogen-like estimate are taken from the first calculation, so those aren't checked.", "levels_above_valence_band": {"(+1/0)": {"VASP_eV": 0.17, "dft_eV": 0.16, "difference_as_percent_of_the_gap": -0.6}, "(0/−1)": {"VASP_eV": 0.61, "dft_eV": 0.59, "difference_as_percent_of_the_gap": -1.1}, "(−1/−2)": {"VASP_eV": 1.17, "dft_eV": 1.15, "difference_as_percent_of_the_gap": -1.8}}, "formation_energy_from_the_elements_in_mid_gap": {"VASP_eV": 5.09, "dft_eV": 5.07, "difference_as_percent": -0.4}, "search_by_charge": {"+1": "It found no state more than 0.05 eV lower.", "0": "It found no state more than 0.05 eV lower.", "−1": "It found no state more than 0.05 eV lower.", "−2": "It found no state more than 0.05 eV lower."}}, "g0w0": {"method": "Our DFT code ran G₀W₀ from r²SCAN, without spin–orbit coupling, on the host's own cell, with a k-mesh of 9×9×4, and on the defect's closed shells, with the supercell's 48 sites and one k-point. A closed shell's quasiparticle gives the level with the atoms held, and our own code corrects that for the cell's size, taking its charge as a point. It also adds the change that treating the layers as dielectric slabs makes to r²SCAN+rVV10's level in that cell. VASP's energy of the relaxation that follows is added where an electron leaves, and subtracted where one arrives. A level that takes several electrons at once is the mean of its steps. These levels weren't converged in the cell's size or checked against measurements, and a d or f level can depend strongly on the functional from which G₀W₀ starts.", "host's_gap_eV": 1.37, "levels": {"(−1/−2)": {"r²SCAN+rVV10's_level_as_percent_of_HSE06's_gap": 82, "G₀W₀'s_level_above_its_valence_band_eV": 1.18, "as_percent_of_its_gap": 86, "steps": [{"from_charge": -2, "to_charge": -1, "G₀W₀'s_level_with_the_atoms_held_eV": 1.09, "r²SCAN+rVV10's_relaxation_energy_eV": 0.04, "change_in_a_larger_supercell_eV": 0.04}]}}}}, "HSE06": {"method": {"name": "HSE06 supercell at one k-point, with the atoms relaxed from where r²SCAN+rVV10 left them after a search in PBEsol, and also from where the other hybrid did, and corrected for its size, with r²SCAN+rVV10's changes of energy in a larger supercell of 96 atoms at four k-points", "program": "Our DFT code, after the semilocal runs in VASP 6.6.1, with our own scripts for the search, the relaxations and the size correction", "known_error": "As it's run here, against 33 measured levels of 4d and 5d metals on a site (21 in Si or Ge), this method was 0.12 eV off on average, or 10% of the gap (32% at worst), and mostly too high, where guessing mid-gap is 26% off. Any that it didn't find in the gap (6) count as at its edge. That passed our mark. The tests of the method as it's run here weren't blind: the calculation, and our rules for which values count, were refined after results on those cases had been seen, though nothing was fitted to them."}, "values": {"host_band_gap_eV": 1.3, "stable_charges": [0, -1, -2], "transition_levels": [{"charges": "0/-1", "above_valence_band_eV": 0.47, "below_conduction_band_eV": 0.83}, {"charges": "-1/-2", "above_valence_band_eV": 0.98, "below_conduction_band_eV": 0.32}], "capture_of_a_carrier": {"check_of_the_relaxation_energy": {"method": "r²SCAN+rVV10 in VASP, on its own structures, corrected for each cell's size", "in_the_first_supercell_at_one_k_point_eV": 0.03, "in_96_atoms_with_four_k_points_eV": 0.04}, "charge_before": 0, "captures": "electron", "zero_phonon_line_eV": 0.83, "relaxation_energy_eV": 0.03, "mean_phonon_energy_meV": null, "huang_rhys_factor": null, "classical_barrier_to_nonradiative_capture_eV": null, "emission_peak_if_radiative_eV": 0.79, "emission_width_at_300_K_eV": 0.1}}}, "DD-RSH-CAM": {"method": {"name": "DD-RSH-CAM supercell at one k-point, with the atoms relaxed from where r²SCAN+rVV10 left them after a search in PBEsol, and corrected for its size, with r²SCAN+rVV10's changes of energy in a larger supercell of 96 atoms at four k-points", "program": "Our DFT code, after the semilocal runs in VASP 6.6.1, with our own scripts for the search, the relaxations and the size correction", "known_error": "As it's run here, against 31 measured levels of 4d and 5d metals on a site (21 in Si or Ge), this method was 0.17 eV off on average, or 13% of the gap (32% at worst), and mostly too high, where guessing mid-gap is 25% off. Any that it didn't find in the gap (6) count as at its edge. That passed our mark. It gave no value for 2 more. The tests of the method as it's run here weren't blind: the calculation, and our rules for which values count, were refined after results on those cases had been seen, though nothing was fitted to them."}, "values": {"host_band_gap_eV": 1.32, "stable_charges": [0, -1, -2], "transition_levels": [{"charges": "0/-1", "above_valence_band_eV": 0.49, "below_conduction_band_eV": 0.84}, {"charges": "-1/-2", "above_valence_band_eV": 0.96, "below_conduction_band_eV": 0.36}], "capture_of_a_carrier": {"check_of_the_relaxation_energy": {"method": "r²SCAN+rVV10 in VASP, on its own structures, corrected for each cell's size", "in_the_first_supercell_at_one_k_point_eV": 0.03, "in_96_atoms_with_four_k_points_eV": 0.04}, "charge_before": 0, "captures": "electron", "zero_phonon_line_eV": 0.84, "relaxation_energy_eV": 0.02, "mean_phonon_energy_meV": null, "huang_rhys_factor": null, "classical_barrier_to_nonradiative_capture_eV": null, "emission_peak_if_radiative_eV": 0.81, "emission_width_at_300_K_eV": 0.08}}}}, "agreement": "The functionals r²SCAN+rVV10, HSE06 and DD-RSH-CAM agree that this defect can turn negative (an acceptor level), but not on whether it can also turn positive (a donor level): in r²SCAN+rVV10 it is stable at a charge of +1, 0, −1 and −2; in HSE06 and DD-RSH-CAM at 0, −1 and −2. A level counts here however deep it is, and needn't dope the crystal. Of the levels that can be compared, (−1/−2) differs most: r²SCAN+rVV10, HSE06 and DD-RSH-CAM put it 82%, 75% and 73% of the way up their gaps, and differ by 9% of the gap. These results aren't independent: the hybrids start from r²SCAN+rVV10's structures and spins, or from each other's, and try no other charge, and r²SCAN+rVV10 takes HSE06's band edges.", "formation_energy_from_the_elements_in_mid_gap": {"about": "The guest comes from its element at 0 K, and any atom that it replaces returns to its own, so no compound limits their chemical potentials. The Fermi level is in the middle of HSE06's gap, and each method has its own lowest charge there. The elements have r²SCAN's structures and magnetic orders in each method, but for weak moments and moves worth under 0.05 eV, and any change that r²SCAN found in a larger supercell is added in each. Unless it's noted otherwise, the r²SCAN and rev-vdW-DF2 values are VASP's, shifted by our DFT code's difference from it on single points in r²SCAN. The HSE06 value comes from the same code and supercells as its levels, with no dispersion forces. The rev-vdW-DF2 value comes from single points in VASP on r²SCAN's structures and spins, at each charge within 0.5 eV of the lowest in r²SCAN. HSE06's and rev-vdW-DF2's formation energies haven't been checked against measurements. HSE06's value rests on elemental Mo and Pd, and a hybrid is poorly suited to a metal with partly filled d bands.", "r²SCAN+rVV10": {"program": "VASP, shifted towards our DFT code", "charge": -1, "energy_eV": 5.07}, "HSE06": {"program": "our DFT code", "charge": -1, "energy_eV": 5.04, "by_charge_with_fermi_level_at_valence_band_top_eV": {"0": 5.22, "−1": 5.69, "−2": 6.67}}, "rev-vdW-DF2": {"program": "VASP, shifted towards our DFT code", "charge": -1, "energy_eV": 4.89}, "agreement": {"on_the_sign": "they agree", "spread_eV": 0.18, "spread_as_percent_of_the_mean_size": 4}}, "explaining_quantities": {"about": "These are for the first supercell, and the charges that came out stable, except those whose energy is only an estimate. Each functional relaxes from the last one's structure, and stops once it's predicted to gain under 8 meV more (16 in r²SCAN, after its first step), so distances may be a few hundredths of an Å off its own minimum, or still the last one's. One k-point can split bonds that should be equal, by as much as 6% for a soft centre in a narrow gap, and so a splitting of that size doesn't show a real distortion. A guest's move off its site may be false too. Orbitals are Kohn–Sham ones at the supercell's one k-point, which misses the band edges, and count from that functional's own valence-band top with no correction for the cell's charge, so they aren't transition levels. The nearest atoms needn't all be bonded.", "host_band_edges_on_r²SCAN+rVV10's_structure_with_the_mean_potentials_aligned": {"r²SCAN+rVV10": {"valence_band_top_eV": 0.0, "conduction_band_bottom_eV": 1.03}, "HSE06": {"valence_band_top_eV": -0.29, "conduction_band_bottom_eV": 1.14}}, "host_static_permittivity_in_r²SCAN_principal_values": [5.9, 14.9, 14.9], "r²SCAN+rVV10": {"moments_and_shares": "within VASP's atomic spheres", "nearest_atoms_of_the_replaced_atom_Å": {"S": [2.4, 2.4, 2.4, 2.4, 2.4, 2.4]}, "by_charge": {"+1": {"is_settled": false, "no_atom_moved_in_this_functional": true, "nearest_atoms_Å": {"S": [2.32, 2.33, 2.36, 2.37, 2.54], "Mo": [2.85, 2.86]}, "guest_off_its_site_Å": 0.51, "largest_move_of_a_host_atom_Å": 0.31, "the_cell's_moment_μB": 1, "moment_on_the_guest_μB": 0.06, "highest_filled_orbital": {"eV": -0.25, "percent_on_the_guest": 9}, "lowest_empty_orbital": {"eV": 0.13, "percent_on_the_guest": 7}}, "0": {"is_settled": false, "no_atom_moved_in_this_functional": true, "nearest_atoms_Å": {"S": [2.32, 2.33, 2.34, 2.34, 2.9], "Mo": [2.8, 2.81]}, "guest_off_its_site_Å": 0.52, "largest_move_of_a_host_atom_Å": 0.11, "the_cell's_moment_μB": 2, "moment_on_the_guest_μB": 0.09, "highest_filled_orbital": {"eV": -0.07, "percent_on_the_guest": 6}, "lowest_empty_orbital": {"eV": 0.28, "percent_on_the_guest": 7}}, "-1": {"nearest_atoms_Å": {"S": [2.32, 2.32, 2.33, 2.33, 2.53], "Mo": [2.78, 2.78]}, "guest_off_its_site_Å": 0.6, "largest_move_of_a_host_atom_Å": 0.23, "the_cell's_moment_μB": 1, "moment_on_the_guest_μB": 0.05, "highest_filled_orbital": {"eV": 0.13, "percent_on_the_guest": 7}, "lowest_empty_orbital": {"eV": 0.48, "percent_on_the_guest": 11}}, "-2": {"is_settled": false, "no_atom_moved_in_this_functional": true, "nearest_atoms_Å": {"S": [2.31, 2.32, 2.32, 2.32], "Mo": [2.74, 2.74]}, "guest_off_its_site_Å": 0.6, "largest_move_of_a_host_atom_Å": 0.14, "the_cell's_moment_μB": 0, "highest_filled_orbital": {"eV": 0.29, "percent_on_the_guest": 5}, "lowest_empty_orbital": {"eV": 0.61, "percent_on_the_guest": 18}}}}, "HSE06": {"moments_and_shares": "Hirshfeld's and Voronoi's, in our DFT code", "nearest_atoms_of_the_replaced_atom_Å": {"S": [2.39, 2.39, 2.39, 2.39, 2.39, 2.39]}, "by_charge": {"0": {"nearest_atoms_Å": {"S": [2.31, 2.31, 2.32, 2.32], "Mo": [2.8, 2.8]}, "guest_off_its_site_Å": 0.53, "largest_move_of_a_host_atom_Å": 0.11, "the_cell's_moment_μB": 2, "moment_on_the_guest_μB": 0.09, "highest_filled_orbital": {"eV": -0.21, "percent_on_the_guest": 4}, "lowest_empty_orbital": {"eV": 0.69, "percent_on_the_guest": 5}}, "-1": {"nearest_atoms_Å": {"S": [2.31, 2.31, 2.32, 2.32, 2.6], "Mo": [2.77, 2.78]}, "guest_off_its_site_Å": 0.6, "largest_move_of_a_host_atom_Å": 0.23, "the_cell's_moment_μB": 1, "moment_on_the_guest_μB": 0.06, "highest_filled_orbital": {"eV": -0.03, "percent_on_the_guest": 4}, "lowest_empty_orbital": {"eV": 0.81, "percent_on_the_guest": 10}}, "-2": {"no_atom_moved_in_this_functional": true, "nearest_atoms_Å": {"S": [2.31, 2.31, 2.31, 2.31, 2.76], "Mo": [2.77, 2.76]}, "guest_off_its_site_Å": 0.61, "largest_move_of_a_host_atom_Å": 0.18, "the_cell's_moment_μB": 0, "moment_on_the_guest_μB": -0.1, "highest_filled_orbital": {"eV": 0.22, "percent_on_the_guest": 13}, "lowest_empty_orbital": {"eV": 1.01, "percent_on_the_guest": 4}}}}, "DD-RSH-CAM": {"moments_and_shares": "Hirshfeld's and Voronoi's, in our DFT code", "nearest_atoms_of_the_replaced_atom_Å": {"S": [2.39, 2.39, 2.39, 2.39, 2.39, 2.39]}, "by_charge": {"0": {"nearest_atoms_Å": {"S": [2.31, 2.31, 2.33, 2.33], "Mo": [2.8, 2.8]}, "guest_off_its_site_Å": 0.53, "largest_move_of_a_host_atom_Å": 0.11, "the_cell's_moment_μB": 2, "moment_on_the_guest_μB": 0.09, "highest_filled_orbital": {"eV": -0.21, "percent_on_the_guest": 4}, "lowest_empty_orbital": {"eV": 0.71, "percent_on_the_guest": 4}}, "-1": {"nearest_atoms_Å": {"S": [2.31, 2.32, 2.32, 2.32, 2.62], "Mo": [2.78, 2.79]}, "guest_off_its_site_Å": 0.58, "largest_move_of_a_host_atom_Å": 0.22, "the_cell's_moment_μB": 1, "moment_on_the_guest_μB": 0.06, "highest_filled_orbital": {"eV": -0.03, "percent_on_the_guest": 4}, "lowest_empty_orbital": {"eV": 0.83, "percent_on_the_guest": 11}}, "-2": {"nearest_atoms_Å": {"S": [2.31, 2.31, 2.31, 2.31, 2.76], "Mo": [2.77, 2.76]}, "guest_off_its_site_Å": 0.61, "largest_move_of_a_host_atom_Å": 0.18, "the_cell's_moment_μB": 0, "moment_on_the_guest_μB": -0.1, "highest_filled_orbital": {"eV": 0.18, "percent_on_the_guest": 12}, "lowest_empty_orbital": {"eV": 1.03, "percent_on_the_guest": 4}}}}}, "structure": {"host": {"relaxed_in": "r²SCAN+rVV10", "relaxed_by": "our DFT code", "cell": {"a": 3.175, "c": 18.585}, "sites": [["Mo", "3a", 0, 0, 0], ["S", "3a", 0, 0, 0.2497], ["S", "3a", 0, 0, 0.417]], "starting_structure": "a measured one from the Crystallography Open Database"}, "defect_in_r²SCAN+rVV10": {"supercell_vectors_Å": [[6.351, -3.667, -6.195], [0.0, 7.333, -6.195], [6.351, 3.667, 6.195]], "the_16_nearest_atoms_from_the_guest_by_charge_Å": {"+1, not settled": [["S", 1.33, -1.23, -1.45], ["S", -0.38, 1.77, -1.46], ["S", 1.19, -1.15, 1.68], ["S", -0.38, 1.63, 1.68], ["S", -1.95, -1.14, -1.16], ["Mo", 1.2, 2.58, 0.15], ["Mo", 2.84, -0.27, 0.15], ["S", -2.18, -1.28, 1.95], ["Mo", -1.99, 2.54, 0.2], ["Mo", 1.2, -3.02, 0.2], ["S", 2.81, 1.62, -1.38], ["S", 2.77, 1.59, 1.71], ["Mo", -3.6, -0.29, 0.32], ["Mo", -2.03, -3.0, 0.32], ["S", -3.56, 1.55, -1.3], ["S", -0.44, -3.9, -1.3]], "0, not settled": [["S", 1.21, -1.24, 1.55], ["S", 1.2, -1.23, -1.56], ["S", -0.46, 1.69, 1.55], ["S", -0.47, 1.68, -1.56], ["Mo", 2.79, -0.3, -0.01], ["Mo", 1.13, 2.57, -0.01], ["S", -2.11, -1.21, 1.57], ["S", -2.11, -1.22, -1.59], ["Mo", 1.18, -3.07, -0.01], ["Mo", -2.07, 2.57, -0.01], ["S", 2.73, 1.58, 1.54], ["S", 2.72, 1.58, -1.55], ["Mo", -2.07, -3.01, -0.01], ["Mo", -3.65, -0.27, -0.01], ["S", -0.46, -3.92, 1.54], ["S", -3.62, 1.57, 1.54]], "-1": [["S", 1.77, -0.45, 1.44], ["S", -1.76, -0.45, 1.44], ["S", 1.6, -0.34, -1.66], ["S", -1.6, -0.34, -1.66], ["S", 0.0, 2.26, 1.14], ["Mo", -1.66, -2.23, -0.17], ["Mo", 1.67, -2.22, -0.17], ["S", 0.0, 2.53, -1.93], ["Mo", -3.28, 0.56, -0.22], ["Mo", 3.28, 0.57, -0.22], ["S", 0.0, -3.13, 1.35], ["S", 0.0, -3.07, -1.72], ["Mo", -1.59, 3.31, -0.33], ["Mo", 1.6, 3.31, -0.33], ["S", -3.16, 2.41, 1.29], ["S", 3.16, 2.41, 1.29]], "-2, not settled": [["S", 1.12, -1.32, -1.53], ["S", 1.12, -1.32, 1.54], ["S", -0.56, 1.65, -1.53], ["S", -0.56, 1.64, 1.54], ["Mo", 2.72, -0.37, 0.0], ["Mo", 1.05, 2.54, 0.01], ["S", -2.13, -1.25, -1.54], ["S", -2.14, -1.26, 1.59], ["Mo", -2.18, 2.55, 0.01], ["Mo", 1.13, -3.18, 0.01], ["S", 2.64, 1.52, -1.53], ["S", 2.64, 1.52, 1.55], ["Mo", -3.71, -0.29, 0.02], ["Mo", -2.11, -3.09, 0.02], ["S", -3.71, 1.52, -1.53], ["S", -3.7, 1.52, 1.57]]}}}, "notes": {"on all the methods": ["Charges from +4 to −4 were calculated, in a supercell of 48 atoms whose images lie 9.6 Å apart. There, at one mean-value k-point, away from Γ, VASP relaxed 108 defect structures with PBEsol, and then, with r²SCAN+rVV10, the best at each charge that the defect held. A relaxation stops, often at its first step in the second functional, once it is predicted to gain under 4 meV more in the first or 8 meV in the second (16 after its first step), and that gain is counted. One that runs out of steps may have up to 50 meV left. The size correction (after Kumagai and Oba) uses a static permittivity of 5.9 to 14.9 by axis. That correction takes the crystal as uniform, and served for the search's comparisons of sites, structures and spins in PBEsol and r²SCAN+rVV10, and for relaxation energies. For the formation energies and levels it was then replaced, in each functional and supercell, by a like correction for a Gaussian charge in a stack of dielectric slabs, one for each layer, with 0.7 Å of vacuum between them and the same overall permittivities. That includes a dipole across the nearest gap between layers, whose size was matched to the far atoms' potentials. None of the tests against measurements used the slabs. Of the structures in PBEsol, 40 began from random distortions, at charges of +2, +1, 0, −1, −2 and −3. Where PBEsol left other forms near the best there, the lowest few were relaxed in r²SCAN+rVV10 too. Last, twelve in PBEsol began from the best structure of a nearby charge. That stage, with its finds carried to nearby charges, lowered the first supercell's own state by 0.06 eV at −2. Since the first supercell's size can decide between close structures, seven more of them, at charges of +1, 0, −1, −2 and −3, were relaxed in r²SCAN+rVV10 in a larger one too. No clearly lower state came of that.", "Only the nearest neighbours are listed, so longer bonds may be left out.", "Every value leaves out spin–orbit coupling, which in r²SCAN+rVV10 narrows the host's gap by 0.03 eV (3%).", "The host was relaxed with its symmetry kept. On a coarser k-mesh that both codes took, VASP's gap with the supercell's PAW files differs from our DFT code's in HSE06 by +0.014 eV (+1.0%), and in DD-RSH-CAM by +0.005 eV (+0.4%).", "DD-RSH-CAM's share of exact exchange comes from the electronic permittivity in r²SCAN, and wasn't made self-consistent. Fitted to the screening in the random-phase approximation on r²SCAN's bands, its inverse range is 1.39 Å⁻¹.", "The search can still miss a lower structure. In 91 settled defects of a random sample, twelve further random starting structures at each charge that they held lowered the least energy at some Fermi level by over 0.1 eV in 11, in r²SCAN's first supercell. The median of those falls was 0.4 eV (17% of the gap), and the largest 1.9 eV. Counting unstable charges too, 27 of 424 states fell by over 0.1 eV. This record's values include no such further random structures.", "At a charge of −2, the stage with random starts replaced the search's earlier state, for a gain of under 0.5 eV. That earlier state may not have gone on to any larger supercell or hybrid, where it could be the lower. ", "To scale any error here, 0.1 eV is 7% of this crystal's gap in HSE06. The tests and other runs of ours that the methods' notes cite mostly used earlier builds of the programs."], "on r²SCAN+rVV10": ["Aligned by the mean electrostatic potential, HSE06's valence-band top lies 0.29 eV below r²SCAN+rVV10's, and its conduction-band bottom 0.11 eV above r²SCAN+rVV10's, whose gap is 1.03 eV with the supercell's settings. Unless it is said below, a deep level stays put while those edges move, so its depth changes by that edge's shift.", "With r²SCAN+rVV10, VASP also relaxed the states that are stable or nearly so in a larger supercell, of 96 atoms whose images lie 12.7 Å apart, and corrected them likewise. That changed their energies by +0.09 eV at +1, +0.06 eV at 0, +0.03 eV at −1, +0.07 eV at −2 and +0.05 eV at −3. In that cell they and the perfect crystal were last relaxed with four k-points in place of one, which by itself changed their energies by up to 0.11 eV. The results include those changes, while the structures and the relaxation that follows a capture are the first cell's. Any other charge takes the change of the nearest one that was repeated. Counting from the valence-band top, the first cell alone gave (+1/0) at 0.20 eV; (0/−1) at 0.64 eV; (−1/−2) at 1.13 eV.", "At a charge of −2, it has 4 S at 2.32 Å and 2 Mo at 2.74 Å, where Mo had 6 S at 2.40 Å (of which 2 S are now 2.91 to 2.95 Å away), and lies 0.6 Å off the site. At a charge of −1, with one unpaired electron and 67% of the atoms' spin on two Mo, it has 5 S at 2.32 to 2.53 Å and 2 Mo at 2.78 Å, where Mo had 6 S at 2.40 Å (of which 1 S is now 3.18 Å away), and lies 0.6 Å off the site. At a charge of 0, with two unpaired electrons and 70% of the atoms' spin on four Mo, it has 4 S at 2.33 Å and 2 Mo at 2.81 Å, where Mo had 6 S at 2.40 Å (of which 2 S are now 2.91 Å away), and lies 0.5 Å off the site. At a charge of +1, with one unpaired electron and 63% of the atoms' spin on three Mo, it has 5 S at 2.32 to 2.54 Å, where Mo had 6 S at 2.40 Å (of which 1 S is now 3.20 Å away), and lies 0.5 Å off the site.", "At a charge of 0 the defect can capture an electron from the conduction-band bottom, which frees 0.82 eV. The atoms then move, by 3.2 amu^½ Å in mass-weighted distance, and give 0.03 eV to phonons, so the emission peaks at 0.79 eV. They relax too little within the cell for the phonons' energy to be told from noise, but by a classical estimate the band is 0.09 eV wide at half its height at 300 K. As it came, that energy is 38 meV, for a Huang–Rhys factor of 0.7, which is only for information. The two states' parabolas cross 5.6 eV up, which is the classical barrier to capture without light. Any error in HSE06's gap passes into these energies. This isn't the light of a transition within Pd's own d or f shells, which wasn't calculated. With so little relaxation the barrier can't be told from noise either. In our tests of an earlier version of this method in GaN, emission peaks were 0.15 to 0.9 eV too low, or 4 to 26% of its gap.", "Each layer's mean position in its plane was held, since in a supercell one defect can make whole layers slide, as it couldn't in a large crystal. Where Pd has a partly filled d or f shell, its levels are less sure, since r²SCAN misplaces such a shell. The spin isn't settled, since in the first supercell, with three unpaired electrons the charge of +1 lies only about 0.15 eV higher than with one; and with no unpaired electrons the charge of 0 lies only about 0.01 eV higher than with two; and with two unpaired electrons the charge of −2 lies only about 0.08 eV higher than with none. That near the conduction-band bottom, and at so high a charge, (−1/−2) may not lie in the gap at all, given the error of the correction for the cell's size. No sure result came of the search for a distortion that traps a hole at a charge of −2, so a lower state at a charge of −1 may have been missed.", "With the Fermi level at the valence-band top, the formation energy is 5.46 eV at a charge of +4 and 4.19 eV at +3. By these runs those charges are never stable, and in a larger cell the defect may not keep them.", "At a charge of +2, where it isn't stable, the last carriers may be the band's own, which only so small a cell holds near the defect. The size correction reaches 2.8 eV in the first supercell, so the energy at a charge of −3 and −4 is less sure. The level (+1/0) lies inside r²SCAN's own valence band, and would leave the gap if it moved with that edge to HSE06's.", "The chemical potentials rest on energies at 0 K in r²SCAN+rVV10, by our DFT code, of the elements, the host and any competing phases, each relaxed within its symmetry and searched for lower magnetic states in small cells. Those phases were picked from lists of known and predicted crystals by earlier calculations and learned potentials' estimates, so one may have been missed. Unmeasured cells that seem to be only the host with a little of the guest weren't counted.", "The formation energy depends only on the difference between the two chemical potentials, and other pairs may give the same."], "on HSE06": ["Our DFT code then relaxed the perfect cell and 15 of the defect's structures in HSE06, on the same lattice but without dispersion forces. The perfect cell's atoms moved by up to 0.02 Å, which gained 0.12 eV, and the defect's structures were given the same moves beforehand. The valence-band top and the gap of 1.30 eV are HSE06's by our DFT code for the crystal's own cell, whose atoms were relaxed likewise, but on a k-mesh and with its symmetry kept. That narrowed the gap by 0.13 eV.", "At each structure's end our DFT code searched for a lower electronic state, with the net spin free. The atoms were held in that search, so it can miss a state that is lower only once they have moved. For the states that count it found none more than 0.03 eV lower.", "At a charge of −2 the defect was also relaxed from the structure and spin that it has in DD-RSH-CAM, which gave the state that counts, whose gain on relaxing is from there.", "With r²SCAN+rVV10, VASP also relaxed the states that are stable or nearly so in a larger supercell, of 96 atoms whose images lie 12.7 Å apart, and corrected them likewise. That changed their energies by +0.09 eV at +1, +0.06 eV at 0, +0.03 eV at −1, +0.07 eV at −2 and +0.05 eV at −3. In that cell they and the perfect crystal were last relaxed with four k-points in place of one, which by itself changed their energies by up to 0.11 eV. HSE06 wasn't run in that cell, and its energies at those charges are given the same changes. Any other charge takes the change of the nearest one that was repeated.", "As the Fermi level rises through the gap, the defect's charge goes from 0 to −1, then −2. (0/−1) lies 0.47 eV above the valence-band top and 0.83 eV below the conduction-band bottom. (−1/−2) lies 0.98 eV above the valence-band top and 0.32 eV below the conduction-band bottom. No positive state was found to be stable in the gap (though +1 misses by under 0.01 eV).", "Counting from the valence-band top, the study from r²SCAN+rVV10's energies, in HSE06's gap of 1.43 eV on r²SCAN's structure, has (+1/0) at 0.17 eV; (0/−1) at 0.61 eV; (−1/−2) at 1.17 eV.", "At a charge of −2, it has 5 S at 2.31 to 2.76 Å and 2 Mo at 2.77 Å, where Mo had 6 S at 2.39 Å (of which 1 S is now 3.13 Å away), and lies 0.6 Å off the site. At a charge of −1, with one unpaired electron and 66% of the atoms' spin on three Mo, it has 5 S at 2.31 to 2.60 Å and 2 Mo at 2.78 Å, where Mo had 6 S at 2.39 Å (of which 1 S is now 3.18 Å away), and lies 0.6 Å off the site. At a charge of 0, with two unpaired electrons and 66% of the atoms' spin on four Mo, it has 4 S at 2.32 Å and 2 Mo at 2.80 Å, where Mo had 6 S at 2.39 Å (of which 2 S are now 2.91 Å away), and lies 0.5 Å off the site.", "The defect's own relaxation in HSE06 gained 0.01 eV at +4, 0.01 eV at +3, 0.02 eV at +2, 0.04 eV at +1, 0.01 eV at 0, 0.04 eV at −1, 0.00 eV at −2, 0.01 eV at −3 and 0.01 eV at −4.", "At a charge of 0 the defect can capture an electron from the conduction-band bottom, which frees 0.83 eV. The atoms then move, by 3.0 amu^½ Å in mass-weighted distance, and give 0.03 eV to phonons, so the emission peaks at 0.79 eV. They relax too little within the cell for the phonons' energy to be told from noise, but by a classical estimate the band is 0.10 eV wide at half its height at 300 K. As it came, that energy is 32 meV, for a Huang–Rhys factor of 1.0, which is only for information. The two states' parabolas cross 4.9 eV up, which is the classical barrier to capture without light. Any error in HSE06's gap passes into these energies. This isn't the light of a transition within Pd's own d or f shells, which wasn't calculated. With so little relaxation the barrier can't be told from noise either. This hybrid's light, as it's calculated here, wasn't checked against measurement.", "Each layer's mean position in its plane was held, since in a supercell one defect can make whole layers slide, as it couldn't in a large crystal. Where Pd has a partly filled d or f shell, its levels are less sure, since its starting structures and spins come from semilocal functionals, and a hybrid too can misplace such a shell. No sure result came of the search for a distortion that traps a hole at a charge of −2, so a lower state at a charge of −1 may have been missed."], "on DD-RSH-CAM": ["Our DFT code then relaxed the perfect cell and 14 of the defect's structures in DD-RSH-CAM, on the same lattice but without dispersion forces. The perfect cell's atoms moved by up to 0.02 Å, which gained 0.13 eV, and the defect's structures were given the same moves beforehand. The valence-band top and the gap of 1.32 eV are DD-RSH-CAM's by our DFT code for the crystal's own cell, whose atoms were relaxed likewise, but on a k-mesh and with its symmetry kept. That narrowed the gap by 0.13 eV. DD-RSH-CAM's share of exact exchange falls from 100% at short range to 8% at long range, which is the inverse of the crystal's electronic permittivity, and is half way between at 0.3 Å. Where a band edge is made of d levels whose shell isn't full, DD-RSH-CAM's gap can be far too wide: by 1 to 3 eV in the monoxides from MnO to NiO (Liu et al., 2020, J. Phys.: Condens. Matter 32, 015502). In our tests it is 0.7 eV too wide in TiO₂, whose shell is empty, and in LiCoO₂, whose cobalt has no moment, it is 6.5 eV where HSE06 gives 4.2.", "At each structure's end our DFT code searched for a lower electronic state, with the net spin free. The atoms were held in that search, so it can miss a state that is lower only once they have moved. At a charge of −2 the state that counts is that search's, with opposed moments and no net spin, and lies 0.09 eV below the state with two unpaired electrons from which the search began, which is part of its gain on relaxing.", "With r²SCAN+rVV10, VASP also relaxed the states that are stable or nearly so in a larger supercell, of 96 atoms whose images lie 12.7 Å apart, and corrected them likewise. That changed their energies by +0.09 eV at +1, +0.06 eV at 0, +0.03 eV at −1, +0.07 eV at −2 and +0.05 eV at −3. In that cell they and the perfect crystal were last relaxed with four k-points in place of one, which by itself changed their energies by up to 0.11 eV. DD-RSH-CAM wasn't run in that cell, and its energies at those charges are given the same changes. Any other charge takes the change of the nearest one that was repeated.", "As the Fermi level rises through the gap, the defect's charge goes from 0 to −1, then −2. (0/−1) lies 0.49 eV above the valence-band top and 0.84 eV below the conduction-band bottom. (−1/−2) lies 0.96 eV above the valence-band top and 0.36 eV below the conduction-band bottom. No positive state was found to be stable in the gap (though the crossing (+1/0) lies only 0.01 eV inside the valence band).", "Counting from the valence-band top, the study from r²SCAN+rVV10's energies, in HSE06's gap of 1.4 eV, has (+1/0) at 0.17 eV; (0/−1) at 0.61 eV; (−1/−2) at 1.17 eV. That puts (+1/0) 1.26 eV, (0/−1) 0.82 eV and (−1/−2) 0.25 eV below HSE06's conduction-band bottom.", "At a charge of −2, it has 5 S at 2.31 to 2.76 Å and 2 Mo at 2.77 Å, where Mo had 6 S at 2.39 Å (of which 1 S is now 3.13 Å away), and lies 0.6 Å off the site. At a charge of −1, with one unpaired electron and 66% of the atoms' spin on three Mo, it has 5 S at 2.31 to 2.62 Å and 2 Mo at 2.78 Å, where Mo had 6 S at 2.39 Å (of which 1 S is now 3.17 Å away), and lies 0.6 Å off the site. At a charge of 0, with two unpaired electrons and 66% of the atoms' spin on four Mo, it has 4 S at 2.32 Å and 2 Mo at 2.80 Å, where Mo had 6 S at 2.39 Å (of which 2 S are now 2.92 Å away), and lies 0.5 Å off the site.", "The defect's own relaxation in DD-RSH-CAM gained 0.01 eV at +4, 0.02 eV at +3, 0.02 eV at +2, 0.04 eV at +1, 0.01 eV at 0, 0.05 eV at −1, 0.11 eV at −2, 0.01 eV at −3 and 0.01 eV at −4.", "At a charge of 0 the defect can capture an electron from the conduction-band bottom, which frees 0.84 eV. The atoms then move, by 2.8 amu^½ Å in mass-weighted distance, and give 0.02 eV to phonons, so the emission peaks at 0.81 eV. They relax too little within the cell for the phonons' energy to be told from noise, but by a classical estimate the band is 0.08 eV wide at half its height at 300 K. As it came, that energy is 38 meV, for a Huang–Rhys factor of 0.6, which is only for information. The two states' parabolas cross 7.4 eV up, which is the classical barrier to capture without light. Any error in DD-RSH-CAM's gap passes into these energies. This isn't the light of a transition within Pd's own d or f shells, which wasn't calculated. With so little relaxation the barrier can't be told from noise either. This hybrid's light, as it's calculated here, wasn't checked against measurement.", "Each layer's mean position in its plane was held, since in a supercell one defect can make whole layers slide, as it couldn't in a large crystal. Where Pd has a partly filled d or f shell, its levels are less sure, since its starting structures and spins come from semilocal functionals, and a hybrid too can misplace such a shell. No sure result came of the search for a distortion that traps a hole at a charge of −2, so a lower state at a charge of −1 may have been missed."]}, "run_times": ["HSE06 single point, with a search for lower states, in our DFT code, 2 runs (48 atoms): 235 to 1,018 s each on 8 vCPUs (Intel Xeon).", "HSE06 relaxation, with a search for lower states, in our DFT code, 17 runs (48 atoms): 135 to 2,588 s each on 8 vCPUs (AMD EPYC, Intel Xeon).", "HSE06 band edges of the host in our DFT code, 2 runs (3 atoms): 19 to 21 s each on 16 vCPUs (Intel Xeon).", "HSE06 relaxation of the host's own cell in our DFT code (3 atoms): 12 s on 8 vCPUs (AMD EPYC).", "DD-RSH-CAM single point, with a search for lower states, in our DFT code, 2 runs (48 atoms): 379 to 827 s each on 8 vCPUs (AMD EPYC, Intel Xeon).", "DD-RSH-CAM relaxation, with a search for lower states, in our DFT code, 16 runs (48 atoms): 213 to 2,284 s each on 8 vCPUs (AMD EPYC, Intel Xeon).", "DD-RSH-CAM band edges of the host in our DFT code, 2 runs (3 atoms): 25 to 49 s each on 16 vCPUs (Intel Xeon).", "DD-RSH-CAM relaxation of the host's own cell in our DFT code (3 atoms): 15 s on 8 vCPUs (Intel Xeon).", "HSE06 single point of a reference in our DFT code, 2 runs (1 atoms): 12 to 25 s each on 8 vCPUs (AMD EPYC).", "r²SCAN+rVV10 single point, with a search for lower states, in our DFT code, 5 runs (48 atoms): 67 to 211 s each on 8 vCPUs (AMD EPYC, Intel Xeon).", "r²SCAN+rVV10 single point of a reference in our DFT code, 2 runs (1 atoms): 4 s each on 8 vCPUs (AMD EPYC).", "G₀W₀ of the host in our DFT code (3 atoms): 116 s on 16 vCPUs (Intel Xeon).", "G₀W₀ of a doped supercell in our DFT code (48 atoms): 202 s on 16 vCPUs (Intel Xeon)."]}